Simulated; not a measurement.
{"formula": "Bi2(SeO3)2(SeO4)", "space_group": "C2/c", "property": "point defect", "of": {"defect": "interstitial H"}, "method": {"name": "DD-RSH-CAM supercell at one k-point, with the atoms held where r²SCAN left them after a search in PBEsol, and corrected for its size", "program": "VASP 6.6.1, with our DFT code for the band gap and the permittivities, and pydefect 0.10.1 for the correction", "known_error": "This sort of defect wasn't checked systematically, but donors' levels deeper than 0.1 eV were 0.4 eV from measured ones on average, and anion vacancies' 0.2 eV."}, "notes": ["Charges from +1 to −1 were calculated, in a supercell of 90 atoms whose images lie 9.7 Å apart. There, at one mean-value k-point, away from Γ, VASP relaxed 13 defect structures with PBEsol, and then, with r²SCAN, the best at each charge that the defect held. A relaxation stops, often at its first step in the second functional, once it is predicted to gain under 4 meV more in the first or 8 meV in the second, and that gain is counted. One that runs out of steps may have up to 50 meV left. The size correction (after Kumagai and Oba) uses a static permittivity of 12 to 22 by axis.", "Only its likeliest places were calculated, so a lower one may have been missed. Only the nearest neighbours are listed, so longer bonds may be left out.", "In our tests on nine oxides of Zn, Cd or main-group metals, DD-RSH-CAM's gap was always wider than the measured one, by 0.7 eV on average. So this gap may be too wide, and levels may lie nearer one edge or both than is given.", "The remaining notes are on the crystal's structure and ground state.", "With spin–orbit coupling a gap in r²SCAN is usually too narrow, so it needn't be nearer the real one than the gap without."], "caution": "Some of these results are doubtful; see the notes after them.", "structure": {"cell": {"a": 15.994, "b": 7.568, "c": 8.089, "beta": 112.99}, "sites": [["Bi", "8f", 0.18, 0.1536, 0.1505], ["Se", "4e", 0, 0.8911, 0.25], ["Se", "8f", 0.1261, 0.4271, 0.4675], ["O", "8f", 0.0196, 0.2282, 0.9318], ["O", "8f", 0.0927, 0.0121, 0.305], ["O", "8f", 0.1294, 0.3747, 0.2654], ["O", "8f", 0.1914, 0.2711, 0.6112], ["O", "8f", 0.2053, 0.3995, 0.0185]], "relaxed_in": "r²SCAN", "starting_structure": "a measured one from the Crystallography Open Database"}, "values": {"host_band_gap_eV": 6.28, "stable_charges": [1, -1], "transition_levels": [{"charges": "+1/-1", "above_valence_band_eV": 3.57, "below_conduction_band_eV": 2.71}]}, "ground_state": {"method": "r²SCAN", "program": "our DFT code", "energy_above_hull_meV_per_atom": 0, "magnetic_order": "none"}, "notes_on_the_results": {"notes": ["VASP then ran DD-RSH-CAM on five of the defect's structures and on the perfect cell, with the atoms held. Those are the states that were stable in r²SCAN or might become so, and the hybrid hasn't tested any other charge. The valence-band top is the perfect cell's highest level, moved by r²SCAN's step from its k-point to the true top, and the gap of 6.3 eV is DD-RSH-CAM's by our DFT code. These values leave out spin–orbit coupling, which narrows the ground state's gap by 0.41 eV. DD-RSH-CAM's share of exact exchange falls from 100% at short range to 25% at long range, which is the inverse of the crystal's electronic permittivity, and is half way between at 0.4 Å.", "As the Fermi level rises through the gap, the defect's charge goes from +1 to −1. (+1/−1) lies 3.57 eV above the valence-band top and 2.71 eV below the conduction-band bottom. It takes more than one electron at once (negative U), and there the charge 0 lies 0.74 eV higher.", "Counting from the valence-band top, the study from r²SCAN's energies, in HSE06's gap of 5.0 eV, has (+1/−1) at 2.37 eV. That puts (+1/−1) 2.62 eV below HSE06's conduction-band bottom.", "At a charge of +1, it has 1 O at 1.01 Å. At a charge of −1, it has 1 O at 1.01 Å.", "At a charge of −1, DD-RSH-CAM leaves a force of 1.8 eV/Å, net of any in the perfect cell, on an atom, so that state might gain up to some tenths of an eV by relaxing.", "In r²SCAN the lowest state at a charge of −1 came from the proton's own structure, and lies 1.48 eV below the best from the other starting structures. From +1 to that state the H stays bonded to O, and one Bi–O bond lengthens from 2.24 to 2.59 Å.", "The remaining notes are on the crystal's structure and ground state.", "The ground state's band edges weren't searched for again with spin–orbit coupling, so its gap with that may be too wide.", "Without spin–orbit coupling, a wide gap in r²SCAN of an oxide of Bi is typically within about 10% of the measured edge of absorption."]}, "run_times": {"this_property": ["Our DFT code, r²SCAN DFPT permittivity and Born charges with their ground state (30 atoms, 3×3×3 k-mesh, 3×3×3 k-mesh for the density and further k-points of its own for the field's response): 26 s on 16 vCPUs (AMD EPYC).", "Our DFT code, RPA@r²SCAN dielectric matrix at one q-point with its ground state (30 atoms, 1 k-point, 1,880 empty bands, 150 eV screening cutoff): 51 s on 16 vCPUs (AMD EPYC).", "Our DFT code, DD-RSH-CAM single point (30 atoms, 16 k-points): 2.0 min on 16 vCPUs (AMD EPYC).", "Our DFT code, DD-RSH-CAM's screened stand-in single point with band energies (30 atoms, 16 k-points, bands at 3 k-points): 3.2 min on 16 vCPUs (AMD EPYC).", "Our DFT code, r²SCAN single point (30 atoms, 3×3×3 k-mesh): 13 s on 4 vCPUs (AMD EPYC 9R45).", "Our DFT code, HSE06 single point with band energies (30 atoms, 16 k-points, bands at 3 k-points): 1.7 min on 16 vCPUs (AMD EPYC).", "Our DFT code, r²SCAN single point with band energies (30 atoms, 48 k-points, bands at 4 k-points): 16 s on 4 vCPUs (AMD EPYC 9R45).", "Our DFT code, r²SCAN DFPT Γ-point phonons, permittivity and Born charges with their ground state (30 atoms, 3×3×3 k-mesh, 3×3×3 k-mesh for the density and further k-points of its own for the field's response): 75 s on 16 vCPUs (AMD EPYC).", "pydefect, finite-size charge corrections, 26 runs: 2 to 4 s each on 4 vCPUs, summing to 67 s.", "Its runs, timed or not, include those on the perfect crystal, and the semilocal search for the defect's structures."]}}